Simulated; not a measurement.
{"material": "AlN with Ti on 8.33% of the cation sites and C on 8.33% of the anion sites, stress-free", "wanted": "its permittivity, stiffness and piezoelectric constants", "series": ["AlN with 4 X on cation sites and 4 C on anion sites, in a cell of 48 formula units, stress-free: the element X changes", "AlN with n Ti on cation sites and n C on anion sites, in a cell of 48 formula units, stress-free: the number n changes", "Wurtzites with 4 Ti on cation sites and 4 C on anion sites, in a cell of 48 formula units, stress-free: the host changes"], "method": "Plane-wave PAW DFT in our DFT code, at 0 K, in a neutral periodic cell of 48 formula units, Al44Ti4C4N44, with a smooth cutoff centred at 570 eV (510 in HSE06). Structures were searched with the learned potential PET-MAD, and relaxed on the forces of r²SCAN+rVV10. The cations are in one fixed quasi-random arrangement. Vacancies and guest anions are on the lowest sites that a search of the stress-free phase found. The cell's a and c are relaxed, and it keeps its hexagonal shape. Values in r²SCAN, PBEsol, LDA and HSE06 are each relaxed again in that functional, on its own lattice. Gaps are between the last filled and the first empty level on four k-points that include Γ, after a search for lower electronic states. Optical permittivities and Born charges are by perturbation theory, on k-points that our DFT code refines. The ions' harmonic response, the stiffness and the Berry phases are by finite differences on the k-point (¼, ¼, ¼), and in HSE06 on those four points.", "definitions": "Permittivities are relative and at fixed strain, stiffnesses are at fixed field, and piezoelectric constants are the proper ones. All are those of one domain, with no part from moving walls, hopping defects or a change of phase. Axis 3 is c, from a cation to the anion that it bonds along c, and the tensors are averaged about it. d33f = e33/C33 and e31f = e31 − e33·C13/C33 are a clamped film's, kt² = e33²/(e33² + ε₀·ε33·C33), and the sound speed is the longitudinal one at open circuit. The effective polar frequency is that at which one vibration with all the Born charges' strength would give the ions' part of the permittivity. The shifts are means along axis 3, for a field or a strain along it, and linearity is tested only there. Coordinations are Hoppe's effective ones.", "known_errors": ["Mean errors of r²SCAN+rVV10 against measurements at room temperature, with marks that were set beforehand: undoped wurtzites' stiffness, 5% on 15 values (mark 10%); undoped wurtzites' piezoelectric constants, 17% on 6 values (mark 20%); undoped wurtzites' static permittivity, 8% on 5 values (mark 15%); AlScN's stiffness, 5% on 14 values (mark 10%) and 8% on 6 changes with doping (mark 50%); AlScN's piezoelectric constants e, 10% on 11 values (mark 20%) and 22% on 2 changes with doping (mark 50%); AlScN's piezoelectric constants d, 13% on 7 values (mark 30%); d33 in wurtzite alloys other than AlScN, 57% on 4 values (mark 30%), which misses; their gain in d33, 37% on 6 changes with doping (mark 50%); AlN alloys' coupling, 36% on 7 values (mark 30%) and 65% on 2 changes with doping (mark 50%), which misses; AlN alloys' sound speed, 6% on 5 values (mark 7%) and 20% on 3 changes with doping (mark 50%); AlN alloys' static permittivity, 19% on 8 values (mark 20%); wurtzites' optical permittivity, 12% on 11 values (mark 10%) and 37% on 5 changes with doping (mark 50%), which misses.", "For AlN and its alloys alone, the sizes were off by these amounts: static permittivity −35 to +15% (9 values); constants e −13 to +24% (14 values); constants d −22 to +28% (9 values); coupling −4 to +94% (7 values); stiffness −16 to +14% (19 values); optical permittivity −6 to −3% (3 values).", "Most alloys' measured values are films' or resonators', and laboratories differ by up to about half, so that error may not all be the method's. Strained films, GaN's piezoelectric constants and hosts other than AlN, GaN and ZnO weren't checked against measurements.", "Against denser k-meshes, in three alloys, the semilocal permittivities, stiffnesses and e33 moved by 0.2% at most, and the shears' e by under 2%.", "In 8 polar cells VASP, along our DFT code's patterns of shifts, differed on average by 12.6% in the ions' part of ε33, 1.2% in e33 and 0.3% in C33.", "In 12 nitride alloys, the standard deviation between two or three quasi-random arrangements was 0 to 8% in e33, 1 to 12% in d33f and 0 to 5% in ε33."], "phases": {"wurtzite": {"static_permittivity_33": {"r²SCAN+rVV10": 10.86, "r²SCAN": 10.87, "PBEsol": 11.68, "LDA": 11.39, "HSE06": 10.83}, "static_permittivity_11": {"r²SCAN+rVV10": 8.62, "r²SCAN": 8.64, "PBEsol": 9.2, "LDA": 9.01, "HSE06": 8.55}, "optical_permittivity_33": {"r²SCAN+rVV10": 5.03, "r²SCAN": 5.01, "PBEsol": 5.5, "LDA": 5.4, "HSE06": 4.88}, "optical_permittivity_11": {"r²SCAN+rVV10": 4.69, "r²SCAN": 4.68, "PBEsol": 5.11, "LDA": 5.02, "HSE06": 4.57}, "e33_C_per_m2": {"r²SCAN+rVV10": 1.77, "r²SCAN": 1.71, "PBEsol": 1.88, "LDA": 1.95, "HSE06": 1.79}, "e31_C_per_m2": {"r²SCAN+rVV10": -0.61, "r²SCAN": -0.58, "PBEsol": -0.66, "LDA": -0.69, "HSE06": -0.6}, "e15_C_per_m2": {"r²SCAN+rVV10": -0.25, "r²SCAN": -0.24, "PBEsol": -0.28, "LDA": -0.3, "HSE06": -0.25}, "d33_pm_per_V": {"r²SCAN+rVV10": 7.3, "r²SCAN": 7.0, "PBEsol": 8.9, "LDA": 8.9, "HSE06": 7.5}, "d31_pm_per_V": {"r²SCAN+rVV10": -2.8, "r²SCAN": -2.6, "PBEsol": -3.4, "LDA": -3.4, "HSE06": -2.8}, "d15_pm_per_V": {"r²SCAN+rVV10": -2.1, "r²SCAN": -2.0, "PBEsol": -2.6, "LDA": -2.7, "HSE06": -2.1}, "d33f_pm_per_V": {"r²SCAN+rVV10": 5.36, "r²SCAN": 5.17, "PBEsol": 6.24, "LDA": 6.22, "HSE06": 5.44}, "e31f_C_per_m2": {"r²SCAN+rVV10": -1.24, "r²SCAN": -1.18, "PBEsol": -1.39, "LDA": -1.45, "HSE06": -1.25}, "thickness_coupling_kt2_percent": {"r²SCAN+rVV10": 9.0, "r²SCAN": 8.4, "PBEsol": 10.2, "LDA": 10.7, "HSE06": 9.2}, "C33_GPa": {"r²SCAN+rVV10": 331, "r²SCAN": 331, "PBEsol": 302, "LDA": 314, "HSE06": 328}, "C11_GPa": {"r²SCAN+rVV10": 385, "r²SCAN": 384, "PBEsol": 357, "LDA": 374, "HSE06": 385}, "C12_GPa": {"r²SCAN+rVV10": 144, "r²SCAN": 142, "PBEsol": 141, "LDA": 149, "HSE06": 145}, "C13_GPa": {"r²SCAN+rVV10": 117, "r²SCAN": 115, "PBEsol": 117, "LDA": 123, "HSE06": 119}, "C44_GPa": {"r²SCAN+rVV10": 118, "r²SCAN": 118, "PBEsol": 107, "LDA": 111, "HSE06": 118}, "sound_speed_along_c_km_per_s": {"r²SCAN+rVV10": 10.44, "r²SCAN": 10.44, "PBEsol": 10.07, "LDA": 10.19, "HSE06": 10.41}, "gap_eV": {"r²SCAN+rVV10": 3.09, "r²SCAN": 3.1, "PBEsol": 2.71, "LDA": 2.72, "HSE06": 3.99}, "lattice_constants_A": {"r²SCAN+rVV10": [3.138, 4.976], "r²SCAN": [3.141, 4.983], "PBEsol": [3.146, 4.979], "LDA": [3.122, 4.939], "HSE06": [3.138, 4.97]}, "what_explains_them_in_r²SCAN+rVV10": {"c_over_a": 1.586, "mean_u": 0.3843, "least_and_most_buckling_of_a_column_A": [0.49, 0.59], "volume_per_cation_site_A3": 21.21, "density_g_per_cm3": 3.332, "by_element": {"Al": {"coordination": 4.0, "bond_A": 1.9, "bader_charge_e": 2.49, "born_charge_11_33_e": [2.6, 2.76], "shift_against_N_pm_per_MV_per_cm": 0.22, "shift_against_N_pm_per_percent_of_strain": 0.94}, "Ti": {"coordination": 4.0, "bond_A": 1.948, "bader_charge_e": 1.94, "born_charge_11_33_e": [2.84, 3.4], "shift_against_N_pm_per_MV_per_cm": 0.28, "shift_against_N_pm_per_percent_of_strain": 1.79}, "N": {"coordination": 4.0, "bond_A": 1.9, "bader_charge_e": -2.44, "born_charge_11_33_e": [-2.63, -2.78]}, "C": {"coordination": 4.0, "bond_A": 1.937, "bader_charge_e": -2.51, "born_charge_11_33_e": [-2.51, -3.19], "shift_against_N_pm_per_MV_per_cm": -0.1, "shift_against_N_pm_per_percent_of_strain": -0.68}}, "largest_shear_stress_that_the_held_shape_leaves_GPa": 0.5, "vacancies'_and_guest_anions'_sites": [{"what": "C", "bonded_sites": ["Al", "Al", "Al", "Ti"], "nearest_dopant_A": 1.9}, {"what": "C", "bonded_sites": ["Al", "Al", "Al", "Ti"], "nearest_dopant_A": 1.9}, {"what": "C", "bonded_sites": ["Al", "Al", "Ti", "Ti"], "nearest_dopant_A": 1.9}, {"what": "C", "bonded_sites": ["Al", "Al", "Al", "Ti"], "nearest_dopant_A": 1.9}], "effective_polar_frequency_11_33_per_cm": [667, 589], "ions'_part_of_the_permittivity_33": {"linear": 5.82, "between fields of ±1 MV/cm": 5.82}, "with_the_ions_clamped": {"e33_C_per_m2": -0.52, "C33_GPa": 443}, "ions'_part_of_e33_C_per_m2": {"linear": 2.29, "between strains of ±0.5%": 2.29}}}}, "changes": {"from": "AlN, stress-free", "the wurtzite phase's static permittivity along c": {"r²SCAN+rVV10": 1.71, "r²SCAN": 1.7, "PBEsol": 1.89, "LDA": 1.86, "HSE06": 1.68, "methods_agree_on_the_sign": "yes"}, "the wurtzite phase's e33, in C/m²": {"r²SCAN+rVV10": 0.26, "r²SCAN": 0.25, "PBEsol": 0.29, "LDA": 0.31, "HSE06": 0.26, "methods_agree_on_the_sign": "yes"}, "the wurtzite phase's d33 with its plane clamped, in pm/V": {"r²SCAN+rVV10": 1.44, "r²SCAN": 1.36, "PBEsol": 1.76, "LDA": 1.79, "HSE06": 1.42, "methods_agree_on_the_sign": "yes"}, "the wurtzite phase's thickness coupling kt², in %": {"r²SCAN+rVV10": 2.2, "r²SCAN": 2.0, "PBEsol": 2.6, "LDA": 2.8, "HSE06": 2.1, "methods_agree_on_the_sign": "yes"}, "the wurtzite phase's C33, in GPa": {"r²SCAN+rVV10": -53, "r²SCAN": -53, "PBEsol": -52, "LDA": -57, "HSE06": -53, "methods_agree_on_the_sign": "yes"}}, "r²SCAN+rVV10_structure_of_the_wurtzite_phase": {"cell_A": [[9.414, 0.0, 0.0], [0.0, 10.87, 0.0], [0.0, 0.0, 9.951]], "fractional_positions": {"Al": "0.9994 0.0008 0.0010; 0.1650 0.2496 0.0009; 0.9998 0.1663 0.2517; 0.1649 0.4151 0.2467; 0.9974 0.0006 0.5025; 0.1633 0.2490 0.5024; 0.9985 0.1655 0.7514; 0.1617 0.4146 0.7534; 0.9987 0.4995 0.0018; 0.1655 0.7501 0.0005; 0.0025 0.6647 0.2507; 0.1646 0.9159 0.2465; 0.9984 0.4988 0.5026; 0.1642 0.7503 0.5024; 0.0008 0.6648 0.7512; 0.1625 0.9160 0.7514; 0.3328 0.0001 0.9972; 0.5001 0.2499 0.9998; 0.3320 0.1672 0.2466; 0.4958 0.4157 0.2535; 0.5005 0.2445 0.5019; 0.3294 0.1664 0.7521; 0.3324 0.5003 0.9955; 0.4998 0.7513 0.9972; 0.3313 0.6671 0.2462; 0.5006 0.9193 0.2470; 0.5025 0.7508 0.5032; 0.3333 0.6731 0.7519; 0.5034 0.9173 0.7508; 0.6677 0.0003 0.0012; 0.8333 0.2503 0.0022; 0.6664 0.1679 0.2506; 0.8359 0.4153 0.2528; 0.6707 0.9992 0.5020; 0.8324 0.2492 0.5014; 0.6694 0.1628 0.7530; 0.8367 0.4150 0.7515; 0.6678 0.5008 0.9984; 0.8357 0.7507 0.9982; 0.8351 0.9196 0.2510; 0.6726 0.5009 0.4970; 0.8378 0.7518 0.5025; 0.6700 0.6696 0.7506; 0.8346 0.9162 0.7522", "Ti": "0.3324 0.9977 0.4957; 0.5046 0.4155 0.7357; 0.3279 0.5026 0.4965; 0.6675 0.6700 0.2475", "N": "0.0001 0.0013 0.1918; 0.1652 0.2488 0.1916; 0.9987 0.1651 0.4430; 0.1583 0.4121 0.4382; 0.9970 0.0000 0.6929; 0.1627 0.2498 0.6930; 0.9989 0.1664 0.9424; 0.1640 0.4156 0.9445; 0.0011 0.4996 0.1921; 0.1655 0.7498 0.1911; 0.0006 0.6650 0.4424; 0.1586 0.9141 0.4384; 0.9987 0.4994 0.6928; 0.1634 0.7504 0.6926; 0.0003 0.6656 0.9421; 0.1644 0.9163 0.9442; 0.3322 0.9998 0.1922; 0.4985 0.2484 0.1909; 0.3303 0.1684 0.4389; 0.5016 0.2407 0.6939; 0.3321 0.1680 0.9440; 0.5004 0.4163 0.9371; 0.3294 0.5002 0.1902; 0.4945 0.7539 0.1885; 0.3340 0.6770 0.4380; 0.5077 0.9147 0.4386; 0.5040 0.7510 0.6930; 0.3330 0.6693 0.9433; 0.5017 0.9177 0.9434; 0.6679 0.0006 0.1920; 0.8346 0.2486 0.1933; 0.6676 0.1634 0.4422; 0.8373 0.4144 0.4444; 0.6710 0.9983 0.6927; 0.8323 0.2490 0.6928; 0.6674 0.1663 0.9435; 0.8342 0.4157 0.9412; 0.8412 0.7539 0.1900; 0.6708 0.6701 0.4449; 0.8348 0.9163 0.4417; 0.6780 0.5051 0.6915; 0.8365 0.7510 0.6929; 0.6678 0.6692 0.9415; 0.8338 0.9170 0.9429", "C": "0.4988 0.4157 0.4544; 0.3322 0.9983 0.6875; 0.3306 0.5020 0.6939; 0.6664 0.5023 0.1948"}}, "run_times": ["one phase's search with PET-MAD, and its r²SCAN+rVV10 relaxations in our DFT code, 2 runs (96 atoms): 819 to 3,241 s each on 8 vCPUs (Intel Xeon).", "r²SCAN+rVV10 relaxations and responses to fields and strains, for 1 phase, in our DFT code (96 atoms): 554 s on 16 vCPUs (AMD EPYC).", "the phases relaxed again in r²SCAN, in our DFT code, with steps from PET-MAD (96 atoms): 82 s on 8 vCPUs (Intel Xeon).", "r²SCAN relaxations and responses to fields and strains, for 1 phase, in our DFT code (96 atoms): 345 s on 16 vCPUs (AMD EPYC).", "the phases relaxed again in PBEsol, in our DFT code, with steps from PET-MAD (96 atoms): 53 s on 8 vCPUs (Intel Xeon).", "PBEsol relaxations and responses to fields and strains, for 1 phase, in our DFT code (96 atoms): 347 s on 16 vCPUs (Intel Xeon).", "the phases relaxed again in LDA, in our DFT code, with steps from PET-MAD (96 atoms): 58 s on 8 vCPUs (Intel Xeon).", "LDA relaxations and responses to fields and strains, for 1 phase, in our DFT code (96 atoms): 218 s on 16 vCPUs (AMD EPYC).", "HSE06 relaxations and responses to fields and strains, for 1 phase, in our DFT code (96 atoms): 6,095 s on 16 vCPUs (Intel Xeon)."]}